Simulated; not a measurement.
{"formula": "VCr2C", "space_group": "Cmcm", "property": "shifts of the vibrations at Γ with pressure", "method": {"name": "harmonic modes at Γ, from force constants by perturbation theory in r²SCAN, in cells with 2% less and more volume, with the shape and atoms relaxed", "program": "The DFT code, with our own scripts for the modes and their slopes", "known_error": "In our only test on a metal, Sb, the slope was nearly twice the measured one, while in 14 insulators without moments, half of 62 measured slopes, all under 10 cm⁻¹ per GPa, were met within 0.4."}, "notes": ["A Grüneisen parameter is −d ln ν/d ln V, and a slope is that times the frequency over the bulk modulus, both at zero pressure and 0 K.", "In our tests on 20 non-magnetic metals in r²SCAN, 1.5 times the k-points along each axis changed the highest line's Grüneisen parameter by 3% or less in 18, and by 10 and 14% in the other two.", "In our tests, two codes' Grüneisen parameters differed by up to 0.15 for lines above 170 cm⁻¹, and mostly by up to 0.4 for those from 90 to 150, and none under 90 was compared.", "The k-points can move a metal's low modes far: in our tests a denser mesh raised one by half in one metal, and made a large imaginary one real in another.", "The remaining notes are on the crystal's structure and ground state.", "r²SCAN puts the magnetic metals Cr, Fe and Co too low in energy beside many of their compounds, so one that has been made can seem unstable, most of all where that element is among its competing phases."], "caution": "Some of these results are doubtful; see the notes after them.", "structure": {"cell": {"a": 2.883, "b": 8.332, "c": 6.569}, "sites": [["V", "4c", 0, 0.0552, 0.25], ["Cr", "8f", 0, 0.3499, 0.0568], ["C", "4c", 0, 0.7604, 0.25]], "relaxed_in": "r²SCAN", "starting_structure": "a calculated one from the Alexandria database"}, "values": {"highest_mode_slope_cm-1_per_GPa": 3.5, "highest_mode_gruneisen_parameter": 1.66, "least_gruneisen_parameter_of_modes_from_50_cm-1": 1.25, "modes": [{"frequency_cm-1": 198, "symmetry": "B1g", "allowed_in": "Raman", "gruneisen_parameter": 2.42, "slope_cm-1_per_GPa": 1.6, "kinetic_energy_and_motion": "V 100%"}, {"frequency_cm-1": 217, "symmetry": "B3g", "allowed_in": "Raman", "gruneisen_parameter": 1.75, "slope_cm-1_per_GPa": 1.3, "kinetic_energy_and_motion": "V 99%"}, {"frequency_cm-1": 223, "symmetry": "B1u", "allowed_in": "infrared", "gruneisen_parameter": 1.25, "slope_cm-1_per_GPa": 0.9, "kinetic_energy_and_motion": "Cr 96%"}, {"frequency_cm-1": 224, "symmetry": "Ag", "allowed_in": "Raman", "gruneisen_parameter": 1.44, "slope_cm-1_per_GPa": 1.1, "kinetic_energy_and_motion": "V 79%"}, {"frequency_cm-1": 238, "symmetry": "Au", "allowed_in": "neither Raman nor infrared", "gruneisen_parameter": 1.65, "slope_cm-1_per_GPa": 1.3, "kinetic_energy_and_motion": "Cr 100%"}, {"frequency_cm-1": 247, "symmetry": "B3u", "allowed_in": "infrared", "gruneisen_parameter": 2.11, "slope_cm-1_per_GPa": 1.7, "kinetic_energy_and_motion": "V 69%, Cr 31%"}, {"frequency_cm-1": 266, "symmetry": "B1g", "allowed_in": "Raman", "gruneisen_parameter": 1.3, "slope_cm-1_per_GPa": 1.2, "kinetic_energy_and_motion": "Cr 89%"}, {"frequency_cm-1": 268, "symmetry": "B1u", "allowed_in": "infrared", "gruneisen_parameter": 1.69, "slope_cm-1_per_GPa": 1.5, "kinetic_energy_and_motion": "V 66%, Cr 31%"}, {"frequency_cm-1": 277, "symmetry": "B3g", "allowed_in": "Raman", "gruneisen_parameter": 1.74, "slope_cm-1_per_GPa": 1.6, "kinetic_energy_and_motion": "Cr 95%"}, {"frequency_cm-1": 282, "symmetry": "B2u", "allowed_in": "infrared", "gruneisen_parameter": 2.22, "slope_cm-1_per_GPa": 2.1, "kinetic_energy_and_motion": "V 62%, Cr 35%"}, {"frequency_cm-1": 295, "symmetry": "B2u", "allowed_in": "infrared", "gruneisen_parameter": 1.95, "slope_cm-1_per_GPa": 1.9, "kinetic_energy_and_motion": "Cr 76%, C 19%"}, {"frequency_cm-1": 323, "symmetry": "B3g", "allowed_in": "Raman", "gruneisen_parameter": 1.78, "slope_cm-1_per_GPa": 1.9, "kinetic_energy_and_motion": "Cr 94%"}, {"frequency_cm-1": 325, "symmetry": "B2g", "allowed_in": "Raman", "gruneisen_parameter": 1.42, "slope_cm-1_per_GPa": 1.5, "kinetic_energy_and_motion": "Cr 100%"}, {"frequency_cm-1": 332, "symmetry": "Ag", "allowed_in": "Raman", "gruneisen_parameter": 1.89, "slope_cm-1_per_GPa": 2.1, "kinetic_energy_and_motion": "Cr 57%, C 29%"}, {"frequency_cm-1": 374, "symmetry": "Ag", "allowed_in": "Raman", "gruneisen_parameter": 1.75, "slope_cm-1_per_GPa": 2.2, "kinetic_energy_and_motion": "Cr 92%"}, {"frequency_cm-1": 427, "symmetry": "B2u", "allowed_in": "infrared", "gruneisen_parameter": 2.13, "slope_cm-1_per_GPa": 3.0, "kinetic_energy_and_motion": "C 71%, Cr 27%"}, {"frequency_cm-1": 483, "symmetry": "Ag", "allowed_in": "Raman", "gruneisen_parameter": 1.79, "slope_cm-1_per_GPa": 2.9, "kinetic_energy_and_motion": "C 62%, Cr 38%; stretches Cr–C"}, {"frequency_cm-1": 568, "symmetry": "B3g", "allowed_in": "Raman", "gruneisen_parameter": 1.8, "slope_cm-1_per_GPa": 3.4, "kinetic_energy_and_motion": "C 90%; stretches Cr–C"}, {"frequency_cm-1": 576, "symmetry": "B3u", "allowed_in": "infrared", "gruneisen_parameter": 1.7, "slope_cm-1_per_GPa": 3.3, "kinetic_energy_and_motion": "C 92%; stretches Cr–C"}, {"frequency_cm-1": 597, "symmetry": "B1g", "allowed_in": "Raman", "gruneisen_parameter": 1.67, "slope_cm-1_per_GPa": 3.3, "kinetic_energy_and_motion": "C 89%; stretches Cr–C"}, {"frequency_cm-1": 629, "symmetry": "B1u", "allowed_in": "infrared", "gruneisen_parameter": 1.66, "slope_cm-1_per_GPa": 3.5, "kinetic_energy_and_motion": "C 89%; stretches Cr–C"}], "bulk_modulus_GPa": 300, "percent_change_of_axes_for_1_percent_of_volume": {"a": 0.32, "b": 0.38, "c": 0.3}}, "ground_state": {"method": "r²SCAN", "program": "dft", "energy_above_hull_meV_per_atom": 199, "magnetic_order": "none"}, "notes_on_the_results": {"notes": ["If it's really a metal, free electrons largely hide the infrared lines.", "A separate calculation of its harmonic spectrum, by frozen waves, found no imaginary mode at its own wavevectors."]}, "run_times": {"this_property": ["r²SCAN relaxation in a fixed cell, 6 runs (8 atoms, 1,080 k-points): from 17 s (4 steps) to 25 s (5 steps) on 16 vCPUs (Intel Xeon), summing to 1.9 min.", "r²SCAN DFPT Γ-point phonons with their ground state, 3 runs (8 atoms, 1,080 k-points): 8.3 to 11 min each on 16 vCPUs (Intel Xeon), summing to 31 min.", "Together these used 8.8 vCPU-hours."]}}